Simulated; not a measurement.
{"formula": "Cr6C2N", "space_group": "P-31m", "property": "surface energy and work function", "of": {"face": "(1 0 -1 0)", "terminations": ["Cr2N, with Cr2C at 1.43 Å beneath it as cut", "Cr2C, with Cr2C at 1.34 Å beneath it as cut"]}, "method": {"name": "r²SCAN on a slab", "program": "dft", "known_error": "In our r²SCAN tests on four faces of Fe and Ni, work functions were 0.25 to 1.0 eV too low, and Fe's mean surface energy matched measurement; other magnets' are untested."}, "notes": ["The slab was started in the crystal's magnetic order, and no other was tried at the face.", "The surface stress is rough: in our test on one face of a metal, it went from 0.8 to 1.9 N/m with the mesh and the thickness.", "The moments are sizes, for each element's outermost atoms, however deep those lie. Each is within a sphere whose radius is about 0.4 of its atom's shortest bond, so a change in that bond at the face changes the value by that alone.", "The cut breaks 54.6 Cr–Cr (2.74 to 2.87 Å), 9.1 Cr–C (1.97 Å) and 9.1 Cr–N (1.98 Å) bonds per nm², for the two new faces together.", "The slab's two sides differ, so its energy and stress are their means, and any pair of numbers is in the order of the terminations.", "The slab is bare and stoichiometric. A learned potential (PET-OMat) chose its cut and starting positions, from which r²SCAN relaxed it, with its middle held. A reconstruction may have been missed, and no other thickness was tried.", "The remaining notes are on the crystal's structure and ground state.", "r²SCAN can give a metal moments that are too large, or that the real one lacks, and can choose the wrong order.", "r²SCAN puts the magnetic metals Cr, Fe and Co too low in energy beside many of their compounds, so this crystal's energy above the hull may be too high."], "caution": "The crystal's structure or ground state is in some doubt; see the notes after the results.", "values": {"mean_surface_energy_J_per_m2": 2.51, "work_function_eV": [3.63, 4.2], "mean_tensile_surface_stress_averaged_over_directions_N_per_m": 0.4, "outer_atoms_move_out_from_slab_middle_A": [{"Cr": -0.06, "N": 0.01}, {"Cr": -0.04, "C": 0.15}], "moment_within_spheres_of_topmost_atoms_μB": [{"Cr": 2.26}, {"Cr": 2.11}], "their_moment_within_spheres_in_the_crystal_μB": [{"Cr": 1.61}, {"Cr": 1.67}]}, "structure": {"cell": {"a": 4.893, "c": 4.455}, "sites": [["Cr", "6k", 0.3358, 0, 0.2548], ["C", "2c", "1/3", "2/3", 0], ["N", "1b", 0, 0, 0.5]], "relaxed_in": "r²SCAN", "starting_structure": "a calculated one, made by putting other elements into a structure from the Materials Project or the Crystallography Open Database and relaxing it with the learned potential PET-OMat", "slab": {"atoms": 36, "thickness_A": 16.8, "surface_cell": {"a": 4.46, "b": 4.94, "gamma": 89.5}}}, "ground_state": {"method": "r²SCAN", "program": "dft", "energy_above_hull_meV_per_atom": 76, "magnetic_order": "antiferromagnetic"}, "notes_on_the_results": {"notes": ["Another cut of this face gives 2.48 J/m².", "The remaining notes are on the crystal's structure and ground state.", "In its magnetic order, a distortion strains the crystal by up to 1.1% and shifts atoms by up to 0.09 Å, which is averaged out in the structure that is given."]}, "run_times": {"this_property": ["The learned potential PET-OMat, first guess at the structure, which DFT may not use (18 atoms): 12 s on 4 vCPUs (Intel Xeon).", "The learned potential PET-OMat, screening and relaxations of candidate slabs, 5 runs: from 46 s (at most 96 atoms, 1 face) to 4.3 min (at most 96 atoms, 10 faces) on 16 vCPUs (AMD EPYC), summing to 8.8 min.", "r²SCAN relaxation in a fixed cell, 5 runs (spin-polarised, cell with vacuum): from 2.2 min (54 atoms, 40 k-points, 8 steps) to 5.0 min (54 atoms, 40 k-points, 9 steps) on 16 vCPUs, summing to 17 min.", "r²SCAN single point, 9 runs (spin-polarised): from 39 s (18 atoms, 1,155 k-points) to 11 min (54 atoms, 77 k-points, cell with vacuum) on 16 vCPUs, summing to 30 min.", "Together these used 15 vCPU-hours.", "These runs were for 5 cuts of its faces together."]}}